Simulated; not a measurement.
{"formula": "K3B3O4(OH)4·2H2O", "space_group": "Cmc2_1", "property": "second-order optical susceptibility", "method": {"name": "r²SCAN perturbation theory to third order, for the electrons at low frequency with the ions held", "program": "The DFT code, with our own scripts for the figures over directions", "known_error": "In our tests on 17 crystals with gaps over 1.5 eV in r²SCAN, a main entry was typically 15% from the one measured with infrared light and at worst 3 times it, in NaNO₂, and small entries were far rougher."}, "notes": ["The response has local fields but no excitons, and keeps r²SCAN's own gap, which is about 5.3 eV on its k-mesh, though a mesh can miss the band edges.", "d is half of χ⁽²⁾, in Voigt's notation with x, y and z along a, b and c. Symmetry, and Kleinman's at low frequency, gives the entries that aren't listed, and all change sign in the inverted crystal.", "A powder's d is Kurtz and Perry's root mean square over orientations, which ignores phase matching. The largest d is a size, without its sign.", "Miller's ratio is the powder's d over the cube of the mean linear susceptibility.", "The groups that contain hydrogen are held in one orientation here. In a real crystal such groups often turn or are disordered, which can average their share of the effect away.", "The remaining notes are on the crystal's structure and ground state.", "The gap in r²SCAN is typically 20 to 30% too narrow, by our tests."], "structure": {"cell": {"a": 13.612, "b": 7.797, "c": 8.989}, "sites": [["K", "4a", 0, 0.0623, 0], ["K", "8b", 0.2116, 0.4519, 0.0077], ["H", "8b", 0.0776, 0.272, 0.5356], ["H", "8b", 0.1007, 0.2225, 0.7596], ["H", "8b", 0.1601, 0.0484, 0.77], ["H", "8b", 0.2321, 0.2184, 0.2403], ["B", "4a", 0, 0.4779, 0.7421], ["B", "8b", 0.092, 0.2522, 0.3052], ["O", "4a", 0, 0.1685, 0.2745], ["O", "4a", 0, 0.3115, 0.697], ["O", "8b", 0.0882, 0.438, 0.2657], ["O", "8b", 0.1249, 0.2319, 0.4616], ["O", "8b", 0.1592, 0.1672, 0.8077], ["O", "8b", 0.169, 0.1677, 0.2122]], "relaxed_in": "r²SCAN", "starting_structure": "a measured one from the Crystallography Open Database"}, "values": {"powder_d_pm_per_V": 0.33, "largest_d_with_pump_and_harmonic_polarised_alike_pm_per_V": 0.63, "light_polarised_for_that_d": "along c", "d_pm_per_V": {"d33": 0.63, "d32": -0.4, "d31": -0.05}, "refractive_indices_for_light_polarised": {"along a": 1.539, "along b": 1.536, "along c": 1.494}, "miller_ratio_pm_per_V": 0.142}, "ground_state": {"method": "r²SCAN", "program": "dft", "energy_above_hull_meV_per_atom": 0, "magnetic_order": "none"}, "run_times": {"this_property": ["r²SCAN DFPT Raman tensors and χ⁽²⁾ with their ground state (48 atoms, 2×2×2 k-mesh, 3×3×3 k-mesh for the density and further k-points of its own for the field's response): 68 s on 16 vCPUs (AMD EPYC)."]}}